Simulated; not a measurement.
{"formula": "NaLi2IrCl6", "space_group": "R3", "property": "orbital make-up of the electronic states", "method": {"name": "r²SCAN, with Löwdin's projections of the states", "program": "our DFT code", "known_error": "In our tests on 61 crystals, our DFT code and VASP agreed within 0.05 eV on a centre and 1 point on a share nine times in ten, but another choice of orbitals often changes a share by 10 to 60% of itself, and typically moves a centre by 0.1 eV, or by 0.3 for an early metal's d and 0.7 for a metal's p."}, "notes": ["Our DFT code projects the states on free atoms' orbitals, made orthogonal by Löwdin's method, and our own script averages over energy, so counts and shares are approximate.", "A shell's centre is the mean energy of the middle 80% of its filled states, over all its element's atoms, and its marks are the means around their 10% and 90% points. Its count includes its share of the bonds, so a formally empty shell has one too.", "Energies are from the valence-band top, and states are counted down to −12 eV, or −17 for Cl 3p. A shell may have gaps between its marks, so its centre is a mean and needn't be a level. Weight in a distant band can pull a mark far out, and the centre too.", "The shares of the highest filled and the lowest empty state are means over any states that are degenerate with them. Those within 0.3 eV can differ, since a flatter band nearby can outweigh that state.", "The rest of the states lies in shells that aren't named, such as most elements' outer s, or in no orbital, as between the atoms. Most metals' empty p shells aren't projected on, so their neighbours' counts and shares take in part of that weight.", "These states are calculated without spin–orbit coupling, which would split Ir 5d.", "The remaining notes are on the crystal's structure and ground state.", "In our tests on compounds of Rh, Ir, Pd, Pt or Au with oxygen or a halogen, the gap in r²SCAN was typically 30 to 50% narrower than HSE06's, which may itself be too wide.", "With spin–orbit coupling a gap in r²SCAN is usually too narrow, so it needn't be nearer the real one than the gap without."], "values": {"filled_shells": {"Ir 5d": {"electrons_per_atom": 7.4, "centre_eV": -2.11, "lower_mark_eV": -5.0, "upper_mark_eV": -0.1}, "Cl 3p": {"electrons_per_atom": 5.5, "centre_eV": -3.07, "lower_mark_eV": -5.0, "upper_mark_eV": -1.5}}, "shares_within_0.3_eV_of_the_valence_band_top_percent": {"Ir 5d": 64, "Cl 3p": 34, "the rest": 2}, "shares_within_0.3_eV_of_the_conduction_band_bottom_percent": {"Ir 5d": 53, "Cl 3p": 38, "the rest": 9}, "shares_of_the_highest_filled_state_percent": {"Ir 5d": 60, "Cl 3p": 39, "the rest": 1}, "shares_of_the_lowest_empty_state_percent": {"Ir 5d": 53, "Cl 3p": 34, "the rest": 12}}, "structure": {"cell": {"a": 6.354, "c": 17.605}, "sites": [["Na", "3a", 0, 0, 0], ["Li", "3a", 0, 0, 0.1896], ["Li", "3a", 0, 0, 0.7046], ["Ir", "3a", 0, 0, 0.5123], ["Cl", "9b", 0.0251, 0.3514, 0.1042], ["Cl", "9b", 0.0499, 0.6883, 0.2594]], "relaxed_in": "r²SCAN", "starting_structure": "a calculated one from the Alexandria database"}, "ground_state": {"method": "r²SCAN", "program": "our DFT code", "energy_above_hull_meV_per_atom": 36, "magnetic_order": "none"}, "run_times": {"this_property": ["Our DFT code, r²SCAN single point with density of states (10 atoms, 5×5×5 k-mesh, 11×11×11 k-mesh for the density of states): 25 s on 16 vCPUs (Intel Xeon)."]}}